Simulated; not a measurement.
{"formula": "LaPt4Al", "space_group": "Cmmm", "property": "optical response and colour of a metal", "method": {"name": "r²SCAN", "program": "dft", "known_error": "In our tests on 21 metals, its reflectance near 633 nm missed the measured one by 4 percentage points in the median, but by 19 to 28 in copper, TiN and AuAl₂, and in an earlier test by 38 in VN."}, "notes": ["The spectrum is that of independent particles, without local fields or spin–orbit coupling. The free electrons' damping isn't calculated, but taken as 0.1 eV. The transitions between bands are smeared by 0.1 eV, and their lifetimes, which would smooth peaks and dips, are left out.", "A reflectance is a flat surface's at normal incidence, and the colour is that of its mirror reflection in daylight. They and ε are means over polarisations. The film is free-standing and has that mean ε, and the sunlight is AM1.5G. The sphere is far smaller than the wavelength, and a value for a range is a mean over photon energy.", "r²SCAN misplaces the f levels of La, so the transitions from or to them are unreliable.", "The lowest plasmon is taken as the first energy at which ε₁ rises through zero with an ε₂ under 2, or under 5 if that zero is sharp."], "structure": {"cell": {"a": 5.646, "b": 8.858, "c": 4.396}, "sites": [["La", "2a", 0, 0, 0], ["Pt", "4f", 0.25, 0.25, 0.5], ["Pt", "4i", 0, 0.3391, 0], ["Al", "2c", 0.5, 0, 0.5]], "relaxed_in": "r²SCAN", "starting_structure": "a guess, made by putting other elements into another crystal's structure, and relaxing or resizing it with learned potentials"}, "values": {"unscreened_plasma_energy_of_free_electrons_eV": 4.41, "least_unscreened_plasma_energy_over_polarisations_eV": 4.3, "polarisation_of_plasmon_and_onset": "none, as they are those of the mean ε", "lowest_plasmon_eV": null, "interband_onset_eV": null, "reflectance_percent": {"450 nm": 54, "550 nm": 58, "633 nm": 59, "650 nm": 59}, "permittivity_at_633_nm": {"ε1": -4.3, "ε2": 21}, "interband_ε2": {"0.5 eV": 84, "0.75 eV": 52, "1 eV": 41, "1.25 eV": 33, "1.5 eV": 25, "2 eV": 20, "3 eV": 9.8, "5 eV": 7.0}, "plasmonic_quality_−ε1/ε2_at_633_nm": 0.2, "colour_CIELAB": {"L*": 81, "a*": -1, "b*": 3, "C*": 4}, "sunlight_absorbed_by_an_opaque_piece_percent": 38, "daylight_through_a_10_nm_film_percent": 23, "width_of_hyperbolic_range_eV": 0.0, "absorption_of_a_small_sphere_in_water_um2_per_um3": {"400 to 700 nm": 17, "700 to 1350 nm": 5.0}, "mean_interband_ε2_from_800_to_2500_nm": 45}, "ground_state": {"method": "r²SCAN", "program": "dft", "energy_above_hull_meV_per_atom": 0, "magnetic_order": "none"}, "notes_on_the_results": {"notes": ["The free electrons' plasma energy is 4.41 eV (4.3 along a, 4.3 along b and 4.6 along c). The mean ε₁ first rises through zero at 6.43 eV, but with an ε₂ of 4.5 that is too damped to count as a plasmon. With such a loss a zero counts only if its width is under a fifth of its energy, and this one's width is 4.75 eV. The mean ε has no plasmon up to 24 eV.", "The mean ε₂ of the transitions between bands is already over 1 at 0.3 eV, the lowest energy that is looked at, so no onset is given.", "At 633 nm, by axis, ε is −2.0 + 28i along a, 0.42 + 16i along b and −11 + 19i along c. Depending on the polarisation, it reflects 60% along a, 49% along b and 66% along c, a contrast of 17 points.", "The absorption of a small sphere of it in water has no strong, clear peak between 0.5 and 5 eV, but rises to 66 μm² per μm³ by 5 eV. The sphere's plasmon needs ε₁ near −3.5 and a small ε₂.", "From 5.94 eV to 8 eV, the highest that is looked at, ε₁ is negative for one polarisation and positive for another, and that is the widest of several such stretches. But to count as hyperbolic it has to be larger in size than ε₂ in both, and no such range is 0.05 eV wide. Within that stretch it comes nearest at 6.80 eV, where ε is 0.63 + 4.7i along a, −1.0 + 5.1i along b and 1.4 + 4.1i along c."]}, "run_times": {"this_property": ["r²SCAN single point with independent-particle optics (6 atoms, 576 k-points, 144-point k-mesh for the optics, 109 bands, k·p interpolation between the k-points): 82 s on 4 vCPUs (AMD EPYC)."]}}